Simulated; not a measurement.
{"formula": "Y2Cu(SO4)2(TeO3)2", "space_group": "P-1", "property": "electronic permittivity and Born charges", "method": {"name": "HSE06 perturbation theory, with the ions held, on the structure from r²SCAN, in its magnetic order", "program": "dft", "known_error": "In our tests of HSE06 on 15 magnetic insulators, beside four in which it gave no value or didn't finish, the electronic permittivity was typically 6% from the measured one, and no crystal's mean error was much over 10%, except in two compounds of Eu, whose values were 20 and 51% too high."}, "notes": ["The indices and the reflectance, at normal incidence, hold well below the gap and above the vibrations, and the polarisability is by Clausius and Mossotti's relation. A single permittivity is a mean over directions, and the single index and the reflectance follow from the mean electronic permittivity. The principal indices are listed lowest first, and the birefringence is their spread.", "Tensors have x along a and y in the plane of a and b, and a Born tensor is that of the atom at its site's listed position, with a row for each direction of the field. An element's sites are numbered in the structure's order.", "The structure's stability wasn't tested in HSE06.", "The values leave out spin–orbit coupling.", "The remaining notes are on the crystal's structure and ground state.", "r²SCAN can choose the wrong magnetic order, or give one to a crystal that really has none."], "caution": "The crystal's structure or ground state is in some doubt; see the notes after the results.", "values": {"electronic_permittivity": 3.29, "refractive_index": 1.82, "principal_refractive_indices": [1.746, 1.837, 1.861], "birefringence": 0.115, "reflectance_below_the_gap": 0.084, "electronic_polarisability_Å3_per_formula_unit": 29.0, "electronic_permittivity_tensor": [[3.46, 0.01, 0.02], [0.01, 3.17, -0.16], [0.02, -0.16, 3.25]], "born_charges_e": [{"site": "Y", "mean": 4.1, "tensor": [[4.24, -0.14, 0.11], [0.15, 3.81, 0.23], [-0.03, 0, 4.24]]}, {"site": "Cu", "mean": 2.09, "tensor": [[2.51, 0.04, -0.21], [-0.2, 1.78, -0.49], [-0.05, 0.03, 1.97]]}, {"site": "Te", "mean": 3.7, "tensor": [[4.3, 0.1, -0.05], [0.13, 3.46, -0.71], [0.12, -0.84, 3.35]]}, {"site": "S", "mean": 3.8, "tensor": [[3.58, -0.04, 0.42], [-0.25, 3.96, 0.57], [-0.09, 0.45, 3.85]]}, {"site": "O1", "mean": -1.69, "tensor": [[-1.61, -0.19, -0.49], [-0.28, -2.19, -0.09], [-0.41, -0.03, -1.26]]}, {"site": "O2", "mean": -1.68, "tensor": [[-1.3, 0.01, -0.2], [0.09, -1.59, -0.9], [-0.04, -0.84, -2.15]]}, {"site": "O3", "mean": -1.74, "tensor": [[-1.43, 0.22, -0.67], [0.29, -2.09, 0.43], [-0.59, 0.39, -1.71]]}, {"site": "O4", "mean": -1.88, "tensor": [[-2.14, 0.67, 0.25], [0.46, -1.76, 0.26], [-0.14, 0.71, -1.74]]}, {"site": "O5", "mean": -1.98, "tensor": [[-1.67, 0.07, 0.89], [-0.38, -1.92, 0.85], [0.96, 0.45, -2.35]]}, {"site": "O6", "mean": -1.97, "tensor": [[-2.76, -1.07, -0.73], [-0.57, -1.33, -0.08], [-0.34, -0.06, -1.83]]}, {"site": "O7", "mean": -1.69, "tensor": [[-2.46, 0.37, 0.57], [0.47, -1.23, -0.3], [0.58, -0.24, -1.39]]}]}, "structure": {"cell": {"a": 5.162, "b": 7.847, "c": 8.132, "alpha": 62.34, "beta": 74.11, "gamma": 85.26}, "sites": [["Y", "2i", 0.0673, 0.2505, 0.5206], ["Cu", "1a", 0, 0, 0], ["Te", "2i", 0.4925, 0.7279, 0.1528], ["S", "2i", 0.2568, 0.7461, 0.7507], ["O", "2i", 0.1477, 0.5842, 0.7391], ["O", "2i", 0.1415, 0.7436, 0.937], ["O", "2i", 0.1773, 0.9212, 0.5935], ["O", "2i", 0.2528, 0.928, 0.1562], ["O", "2i", 0.2542, 0.56, 0.3885], ["O", "2i", 0.2705, 0.1864, 0.7568], ["O", "2i", 0.4473, 0.2606, 0.2861]], "relaxed_in": "r²SCAN", "starting_structure": "a measured one from the Crystallography Open Database"}, "ground_state": {"method": "r²SCAN", "program": "dft", "energy_above_hull_meV_per_atom": 0, "magnetic_order": "antiferromagnetic"}, "notes_on_the_results": {"notes": ["The remaining notes are on the crystal's structure and ground state.", "Without a U, the gap in r²SCAN of a compound with moments on an open d shell can be several times too narrow."]}, "run_times": {"this_property": ["HSE06 single point (42 atoms, 12 k-points, spin-polarised): 61 s on 16 vCPUs (AMD EPYC).", "HSE06 DFPT permittivity and Born charges with their ground state (42 atoms, 12 k-points, spin-polarised): 36 min on 32 vCPUs (AMD EPYC).", "Together these used 19 vCPU-hours."]}}